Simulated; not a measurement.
{"formula": "LaScCu2Sn2", "space_group": "P-3m1", "property": "optical response and colour of a metal", "method": {"name": "r²SCAN", "program": "dft", "known_error": "In our tests on 21 metals, its reflectance near 633 nm missed the measured one by 4 percentage points in the median, but by 19 to 28 in copper, TiN and AuAl₂, and in an earlier test by 38 in VN."}, "notes": ["The spectrum is that of independent particles, without local fields or spin–orbit coupling. The free electrons' damping isn't calculated, but taken as 0.1 eV. The transitions between bands are smeared by 0.1 eV, and their lifetimes, which would smooth peaks and dips, are left out.", "A reflectance is a flat surface's at normal incidence, and the colour is that of its mirror reflection in daylight. They and ε are means over polarisations. The film is free-standing and has that mean ε, and the sunlight is AM1.5G. The sphere is far smaller than the wavelength, and a value for a range is a mean over photon energy. The dip is the lowest clear local minimum from 390 to 750 nm, and its place is only rough.", "r²SCAN puts the filled d bands of Cu too high, so any transitions from them begin too low, in a true metal by some tenths of an eV. r²SCAN misplaces the f levels of La, so the transitions from or to them are unreliable.", "The lowest plasmon is taken as the first energy at which ε₁ rises through zero with an ε₂ under 2, or under 5 if that zero is sharp. The strongest peak of energy loss can lie far higher. Over 8 eV ε₁ often grazes zero, so the plasmon can be many eV wide, and another zero could have counted. Its energy hasn't been tested against measurement."], "values": {"unscreened_plasma_energy_of_free_electrons_eV": 2.8, "least_unscreened_plasma_energy_over_polarisations_eV": 1.93, "polarisation_of_plasmon_and_onset": "across c", "lowest_plasmon_eV": 13.16, "interband_onset_eV": null, "reflectance_percent": {"450 nm": 42, "550 nm": 46, "633 nm": 46, "650 nm": 46}, "permittivity_at_633_nm": {"ε1": 5.6, "ε2": 16}, "dip_in_reflectance": {"wavelength_nm": 420, "reflectance_percent": 39}, "interband_ε2": {"0.5 eV": 28, "0.75 eV": 23, "1 eV": 23, "1.25 eV": 17, "1.5 eV": 16, "2 eV": 16, "3 eV": 11, "5 eV": 9.6}, "colour_CIELAB": {"L*": 73, "a*": -1, "b*": 4, "C*": 4}, "sunlight_absorbed_by_an_opaque_piece_percent": 52, "daylight_through_a_10_nm_film_percent": 29, "width_of_hyperbolic_range_eV": 0.0, "absorption_of_a_small_sphere_in_water_um2_per_um3": {"400 to 700 nm": 15, "700 to 1350 nm": 6.3}, "mean_interband_ε2_from_800_to_2500_nm": 21}, "structure": {"cell": {"a": 4.475, "c": 7.569}, "sites": [["La", "1a", 0, 0, 0], ["Sc", "1b", 0, 0, 0.5], ["Cu", "2d", "1/3", "2/3", 0.3367], ["Sn", "2d", "1/3", "2/3", 0.7242]], "relaxed_in": "r²SCAN", "starting_structure": "a calculated one from the Open Quantum Materials Database"}, "ground_state": {"method": "r²SCAN", "program": "dft", "energy_above_hull_meV_per_atom": 5, "magnetic_order": "none"}, "notes_on_the_results": {"notes": ["The free electrons' plasma energy is 2.80 eV (3.2 across c and 1.9 along c). The plasmon is given for light polarised across c, where the crystal conducts best. That polarisation's ε₁ first rises through zero at 0.75 eV, but with an ε₂ of 21 that is too damped to count as a plasmon. The lowest zero that is sharp, or has little loss, is the plasmon at 13.16 eV.", "Up to 8 eV, the mean ε₂ of the transitions between bands has a local peak of 14 at 3.5 eV. For light polarised across c, the ε₂ of the transitions between bands is already over 1 at 0.3 eV, the lowest energy that is looked at, so no onset is given. A clear window, in which it stays under 1 just above the plasmon, is looked for only where the plasmon lies under 5 eV.", "At 633 nm, depending on the polarisation, it reflects 47% across c and 44% along c, a contrast of 2 points by the unrounded values.", "The absorption of a small sphere of it in water has no strong, clear peak between 0.5 and 5 eV, but rises to 54 μm² per μm³ by 5 eV. The sphere's plasmon needs ε₁ near −3.5 and a small ε₂.", "From 0.3 eV, the lowest energy that is looked at, to 0.75 eV, ε₁ is negative for one polarisation and positive for another, and that is the widest of several such stretches. But to count as hyperbolic it has to be larger in size than ε₂ in both, and no such range is 0.05 eV wide. Within that stretch it comes nearest at 0.65 eV, where ε is −6.3 + 23i across c and 9.9 + 36i along c.", "The remaining notes are on the crystal's structure and ground state.", "The crystal's relaxation began in space group P3m1 with 6 atoms in the primitive cell, and ended within 0.03 Å of the higher symmetry of space group P-3m1."]}, "run_times": {"this_property": ["r²SCAN single point with independent-particle optics (6 atoms, 576 k-points, 55 empty bands, k·p interpolation between the k-points): 26 min on 4 vCPUs (AMD EPYC)."]}}